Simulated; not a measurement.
{"formula": "Tl2MnCl4", "space_group": "P2_1/m", "property": "altermagnetism and spin splitting", "method": {"name": "r²SCAN+U+rVV10 (U = 1.7 eV on Mn)", "program": "dft", "known_error": "Its classing of a given order agreed with a second analysis for all 137 antiferromagnets in our tests, so it is as sure as the calculated order and structure."}, "notes": ["These values belong to the calculated collinear order, which may well not be the real one, and another order would have others.", "The values leave out spin–orbit coupling.", "The remaining notes are on the crystal's structure and ground state.", "In our tests on five chlorides and bromides, the gap in r²SCAN with a U was up to 1.5 eV too narrow.", "With spin–orbit coupling a gap in r²SCAN+U+rVV10 is usually too narrow, so it needn't be nearer the real one than the gap without.", "r²SCAN+U+rVV10 can choose the wrong magnetic order, or give one to a crystal that really has none."], "values": {"is_altermagnet": false, "largest_spin_moment_within_a_sphere_μB": 4.28}, "structure": {"cell": {"a": 6.719, "b": 6.985, "c": 9.163, "beta": 110.58}, "sites": [["Tl", "2e", 0.1851, 0.25, 0.0301], ["Tl", "2e", 0.3015, 0.25, 0.5826], ["Mn", "2e", 0.7915, 0.25, 0.2181], ["Cl", "2e", 0.5578, 0.25, 0.3554], ["Cl", "2e", 0.6163, 0.25, 0.9444], ["Cl", "4f", -0.0292, 0.4904, 0.7132]], "relaxed_in": "r²SCAN+U+rVV10 (U = 1.7 eV on Mn)", "starting_structure": "a calculated one from the Alexandria database"}, "ground_state": {"method": "r²SCAN+U+rVV10", "program": "dft", "energy_above_hull_meV_per_atom": 57, "magnetic_order": "antiferromagnetic"}, "notes_on_the_results": {"notes": ["In the calculated order, spins are opposed in all of the Mn–Mn pairs at 5.70 Å and in all at 6.05 Å. The real crystal's pattern can be another.", "It isn't an altermagnet, since an inversion takes one spin's atoms to the other's, which makes the two spins' bands the same at every k-point. None of the orders that were searched is one."]}}